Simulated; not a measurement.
{"formula": "Ni8Zn", "space_group": "I4/mmm", "property": "magnetic ground state among collinear orders", "method": {"name": "r²SCAN", "program": "dft", "known_error": "On metals of V to Ni other than oxides and halides in our tests, it told rightly whether a magnet has a net moment or is an antiferromagnet in 82 of 96, made strong magnets' net moments 14% too large on average, and gave moments to 13 of 22 that have no magnetic order. Its competing phases and elements may have used any of our builds. Put on one zero, their energies agreed within 0.13 meV per atom in nine of ten, but about one magnetic run in fifty ended in another state."}, "notes": ["The moments are spins alone, and a site's is that within a sphere whose radius is about 0.4 of its atom's shortest bond.", "A label such as Ni1 counts that element's sites, in the structure's order.", "Moments that are too large can reverse the polarisation's sign, as they do in iron.", "In our tests r²SCAN made most magnetic metals' net moments too large, a few by over half. A weak moment can be several times too large, and even a large one may not be real."], "caution": "Some of these results are doubtful; see the notes after them.", "values": {"magnetic_order": "ferromagnetic", "kind_of_order_is_decided_in_this_method": true, "net_moment_μB_per_formula_unit": 4.71, "magnetisation_T": 0.57, "site_moments_μB": {"Ni1": 0.63, "Ni2": 0.68, "Zn": -0.04}, "spin_polarisation_at_fermi_level_percent": -71, "list_of_orders": [{"order": "parallel spins", "energy_meV_per_magnetic_atom": 0}, {"order": "spins opposed in all of the Ni2–Ni2 pairs at 3.52 Å (0.7 μB on only half of the Ni)", "energy_meV_per_magnetic_atom": 47}, {"order": "spins opposed in all of the Ni1–Ni1 pairs at 2.44 Å, all of the Ni1–Ni2 pairs at 2.46 Å, none of the Ni1–Ni1 pairs at 2.51 Å and none of the Ni2–Ni2 pairs at 3.52 Å (0.4 μB on Ni)", "energy_meV_per_magnetic_atom": 51}]}, "structure": {"cell": {"a": 7.424, "c": 3.497}, "sites": [["Ni", "8h", 0.3311, 0.3311, 0], ["Ni", "8i", 0.3354, 0, 0], ["Zn", "2a", 0, 0, 0]], "relaxed_in": "r²SCAN", "starting_structure": "a calculated one from the Alexandria database"}, "ground_state": {"method": "r²SCAN", "program": "dft", "energy_above_hull_meV_per_atom": 22}, "notes_on_the_results": {"notes": ["By their coarse meshes of k-points, the list's energies can be several meV off.", "The polarisation is averaged over about 0.1 eV, and is negative since it favours the minority spin.", "This is the lowest state found from 11 collinear starts. The list's distances and energies, per Ni, are from rougher runs with fewer k-points, on the structure relaxed from parallel spins. With the two compared states relaxed and with the full k-points, the best other state lies 46 meV per Ni higher. The list leaves out further states, from +55 up."]}}